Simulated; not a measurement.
{"formula": "La3Ni4Zn4", "space_group": "Immm", "property": "Bader charges", "method": {"name": "r²SCAN, with Bader's analysis of the density", "program": "our DFT code", "known_error": "In our tests on over 100 crystals, our DFT code's and VASP's mean charges of an element differed by 0.01 e in the median, and by about 0.3 e at most, in perchlorates, where our DFT code's match a calculation with all the electrons."}, "notes": ["Sites are numbered by element in the order of the structure's list, and are given only where an element's atoms differ by 0.05 e or more.", "A Bader charge is not an oxidation state: in a salt it's usually smaller, and in an alloy it also counts how the atoms share the space.", "Our own script averages the atoms' charges, and gives any maximum of the density on a bond between two like atoms of a non-metal or metalloid to those atoms.", "Electrons between the atoms, as in an electride, count as an atom's unless the density has a maximum there."], "values": {"mean_charges_e": {"La": 1.32, "Ni": -0.8, "Zn": -0.19}, "charges_of_unlike_sites_e": {"La1": 1.39, "La2": 1.28, "Ni1": -0.92, "Ni2": -0.67}, "mean_basin_volumes_Å3": {"La": 21.5, "Ni": 17.9, "Zn": 16.4}}, "structure": {"cell": {"a": 4.025, "b": 7.252, "c": 13.829}, "sites": [["La", "2a", 0, 0, 0], ["La", "4j", 0.5, 0, 0.3731], ["Ni", "4h", 0, 0.1861, 0.5], ["Ni", "4i", 0, 0, 0.2194], ["Zn", "8l", 0, 0.3141, 0.3274]], "relaxed_in": "r²SCAN", "starting_structure": "a calculated one from the Alexandria database"}, "ground_state": {"method": "r²SCAN", "program": "our DFT code", "energy_above_hull_meV_per_atom": 50, "magnetic_order": "none"}, "run_times": {"this_property": ["Our DFT code, r²SCAN single point with Bader charges (11 atoms, 432 k-points): 61 s on 4 vCPUs (AMD EPYC)."]}}